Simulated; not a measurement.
{"formula": "MnFeSe4", "space_group": "P2/m", "property": "one free layer's structure and bands, and the energy to peel it off the crystal", "method": {"name": "r²SCAN+rVV10", "program": "dft", "known_error": "Layers with moments or a Hubbard U are all but untested against measurement, and in our tests of r²SCAN+rVV10 on others its exfoliation energies lay within the wide scatter of measurements for three crystals and 35% under the one measurement for a fourth, and of gapless layers only graphene has been compared, whose work function it put 0.3 eV too low."}, "notes": ["Energies are for each Å² that the layer has in the crystal.", "The layer's values leave out spin–orbit coupling.", "The free layer keeps the order of spins that it has within the crystal, and no other was tried.", "r²SCAN can give a metal moments that the real one lacks, so the layer's may be false, and so may the bands that it has with them.", "The crystal's spins or orbitals distort it. The bulk structure given here averages that out, but the layer keeps it, and its strain and contacts are counted from the distorted crystal.", "The shortest contact between the crystal's layers is Se–Se.", "The layer was relaxed with about 14 Å of vacuum between its images, keeping its symmetry, and wasn't tested for distortions or unstable vibrations. Its cell is converged to about 0.3% by its stress, with any steps made between relaxations in fixed cells.", "The space group and the ground state are the bulk crystal's, as are the sizes of the errors in the later notes, though their warnings about the method hold for the layer too.", "The remaining notes are on the crystal's structure and ground state.", "Without a U, r²SCAN+rVV10 can turn an insulating sulfide or selenide with moments into a metal, as r²SCAN did GaV₄S₈ in our tests, though most such metals had no gap in HSE06 either.", "r²SCAN+rVV10 can give a metal moments that are too large, or that the real one lacks, and can choose the wrong order."], "caution": "Some of these results are doubtful; see the notes after them.", "values": {"exfoliation_energy_meV_per_Å2": 22.0, "exfoliation_energy_meV_per_atom": 79, "layer_band_gap_eV": 0.0, "layer_states_at_fermi_level_per_eV_per_atom": 0.09, "layer_band_overlap_eV": 0.1, "layer_gap_of_one_spin_eV": 0.18, "layer_work_function_eV": 5.27, "layer_magnetic_order": "ferrimagnetic", "layer_net_moment_μB_per_formula_unit": 3.02, "layer_thickness_between_outermost_nuclei_Å": 2.82, "layer_strain_when_freed_percent": -1.7, "layer_spacing_in_the_crystal_Å": 5.58, "shortest_contact_between_layers_Å": 3.49}, "structure": {"free_layer": {"layer_group_in_its_standard_setting": "c2/m11", "cell": {"a": 6.927, "b": 6.927, "gamma": 119.36}, "columns": ["element", "x", "y", "height_Å", "moment_within_its_sphere_μB"], "atoms": [["Mn", 0.0, 0.5, 0.0, 3.18], ["Mn", 0.5, 0.0, 0.0, 3.18], ["Fe", 0.0, 0.0, 0.0, 2.3], ["Fe", 0.5, 0.5, 0.0, -1.98], ["Se", 0.165, 0.835, -1.412, -0.1], ["Se", 0.6638, 0.3362, -1.41, -0.09], ["Se", 0.1731, 0.3324, -1.381, -0.08], ["Se", 0.6676, 0.8269, -1.381, -0.08], ["Se", 0.3324, 0.1731, 1.381, -0.08], ["Se", 0.8269, 0.6676, 1.381, -0.08], ["Se", 0.3362, 0.6638, 1.41, -0.09], ["Se", 0.835, 0.165, 1.412, -0.1]], "relaxed_in": "r²SCAN+rVV10"}, "bulk_crystal": {"cell": {"a": 6.082, "b": 3.557, "c": 5.583, "beta": 89.77}, "sites": [["Mn", "1a", 0, 0, 0], ["Fe", "1e", 0.5, 0.5, 0], ["Se", "2m", 0.3407, 0, 0.241], ["Se", "2n", 0.1724, 0.5, 0.7519]], "relaxed_in": "r²SCAN+rVV10", "starting_structure": "a calculated one from the Alexandria database"}}, "ground_state": {"method": "r²SCAN+rVV10", "program": "dft", "energy_above_hull_meV_per_atom": 58, "magnetic_order": "ferrimagnetic", "kind_of_order_is_decided_in_this_method": false}, "notes_on_the_results": {"notes": ["The layer's bands overlap only slightly, and the method makes gaps too narrow, so the real layer may have one.", "The layer is a half-metal, whose Fermi level lies in the gap of one spin.", "The remaining notes are on the crystal's structure and ground state.", "The crystal's relaxation moved far from the starting structure.", "The magnetic order is undecided, since the lowest states are too close to rank with confidence.", "In its magnetic order, a distortion shifts atoms by up to 0.02 Å, which is averaged out in the structure that is given."]}, "run_times": {"this_property": ["r²SCAN+rVV10 single point, 11 runs (spin-polarised): from 36 s (12 atoms, 64 k-points, cell with vacuum) to 18 min (24 atoms, 480 k-points) on 16 vCPUs, summing to 86 min.", "r²SCAN+rVV10 relaxation in a fixed cell, 4 runs (24 atoms, 40 k-points, spin-polarised, cell with vacuum): from 2.3 min (4 steps) to 3.8 min (6 steps) on 16 vCPUs (Intel Xeon), summing to 12 min.", "r²SCAN+rVV10 single point with band energies, 3 runs (12 atoms, 64 k-points, spin-polarised, cell with vacuum): from 81 s (bands at 38 k-points) to 92 s (bands at 97 k-points) on 16 vCPUs (Intel Xeon), summing to 4.3 min.", "Together these used 27 vCPU-hours."]}}